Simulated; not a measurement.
{"formula": "C10H16Cu3N10Zn", "space_group": "P-1", "property": "relaxed structure and formation energy", "method": {"name": "r²SCAN+rVV10", "program": "dft", "known_error": "On molecular and organic crystals with hydrogen in our tests, none with a Hubbard U, it put 14 formation energies 0.1 eV per atom below their measured enthalpies, and made volumes 5% too small, on average. Its competing phases and elements may have used any of our builds. Put on one zero, their energies agreed within 0.13 meV per atom in nine of ten, but about one magnetic run in fifty ended in another state."}, "notes": ["The hull is built from a list of measured and predicted phases of these elements, in the same method. Most of those were relaxed by a learned potential and then loosely by DFT, which in a few left the potential's cell as it was.", "In our tests the cohesive energies of 22 transition metals missed by 0.4 eV per atom on average, and a compound carries its elements' errors in proportion.", "The formation energy leaves out zero-point energy, which matters with so much hydrogen, and in our tests those of compounds rich in N–H bonds lay 0.06 to 0.19 eV per atom below their measured enthalpies.", "An organic compound can lie far above the hull and still keep, since its bonds change only over high barriers.", "The groups are judged by their atoms' distances, and leave out bonds to metals.", "A label such as Cu1 counts that element's sites, in the structure's order.", "Our list of phases has no other structure of this formula, so none was compared.", "Without a U, the gap in r²SCAN+rVV10 of a compound with moments on an open d shell can be several times too narrow.", "r²SCAN+rVV10 can choose the wrong magnetic order, or give one to a crystal that really has none."], "caution": "Some of these results are doubtful; see the notes after them.", "structure": {"cell": {"a": 8.417, "b": 9.877, "c": 10.796, "alpha": 87.14, "beta": 84.4, "gamma": 67.2}, "sites": [["Cu", "1a", 0, 0, 0], ["Cu", "1b", 0, 0, 0.5], ["Cu", "2i", 0.3362, 0.3206, 0.1808], ["Cu", "2i", 0.4578, 0.8427, 0.6655], ["Zn", "2i", 0.2987, 0.4124, 0.7321], ["C", "2i", -0.003, 0.7186, 0.4605], ["C", "2i", 0.0875, 0.6938, 0.9802], ["C", "2i", 0.1002, 0.4214, 0.2423], ["C", "2i", 0.1851, 0.6985, 0.4416], ["C", "2i", 0.2171, 0.7081, 0.0612], ["C", "2i", 0.2213, 0.9397, 0.721], ["C", "2i", 0.3488, 0.3161, 0.0039], ["C", "2i", 0.3952, 0.0983, 0.2323], ["C", "2i", 0.442, 0.2279, 0.494], ["C", "2i", 0.4998, 0.3868, 0.2444], ["N", "2i", 0.048, 0.5181, 0.7321], ["N", "2i", 0.0704, 0.1706, 0.0087], ["N", "2i", 0.0932, 0.156, 0.4555], ["N", "2i", 0.0798, 0.9946, 0.7669], ["N", "2i", 0.1896, 0.842, 0.4013], ["N", "2i", 0.2365, 0.8477, 0.0275], ["N", "2i", 0.3469, 0.0061, 0.2116], ["N", "2i", 0.3388, 0.3232, 0.8967], ["N", "2i", 0.384, 0.286, 0.5888], ["N", "2i", 0.4189, 0.5471, 0.7309], ["H", "2i", -0.0179, 0.6191, 0.4975], ["H", "2i", 0.0619, 0.2531, 0.6277], ["H", "2i", 0.06, 0.596, 0.0053], ["H", "2i", 0.0717, 0.1874, 0.3652], ["H", "2i", 0.1396, 0.6852, 0.8831], ["H", "2i", 0.1444, 0.1591, 0.0808], ["H", "2i", 0.1457, 0.1742, 0.9299], ["H", "2i", 0.1681, 0.7126, 0.1592], ["H", "2i", 0.1528, 0.8696, 0.3132], ["H", "2i", 0.2236, 0.1201, 0.4587], ["H", "2i", 0.2465, 0.6678, 0.5292], ["H", "2i", 0.2566, 0.6122, 0.3744], ["H", "2i", 0.2927, 0.8801, 0.0941], ["H", "2i", 0.31, 0.8423, 0.4017], ["H", "2i", 0.3149, 0.8354, 0.9472], ["H", "2i", 0.3403, 0.6137, 0.0501]], "relaxed_in": "r²SCAN+rVV10", "before_relaxation": {"source": "a measured one from the Crystallography Open Database", "space_group": "P-1", "cell": {"a": 8.569, "b": 10.153, "c": 10.96, "alpha": 88.28, "beta": 84, "gamma": 68.05}, "sites": [["Cu", "1a", 0, 0, 0], ["Cu", "1b", 0, 0, 0.5], ["Cu", "2i", 0.334, 0.325, 0.1805], ["Cu", "2i", 0.4677, 0.8426, 0.6629], ["Zn", "2i", 0.2956, 0.4158, 0.7354], ["C", "2i", 0.0167, 0.7194, 0.4602], ["C", "2i", 0.0831, 0.702, 0.9856], ["C", "2i", 0.0942, 0.4234, 0.2413], ["C", "2i", 0.1926, 0.7109, 0.4398], ["C", "2i", 0.2127, 0.7207, 0.0584], ["C", "2i", 0.2288, 0.9358, 0.7138], ["C", "2i", 0.3467, 0.3188, 0.0012], ["C", "2i", 0.388, 0.0985, 0.2321], ["C", "2i", 0.4304, 0.2338, 0.4985], ["C", "2i", 0.4983, 0.3923, 0.2438], ["N", "2i", 0.0487, 0.5185, 0.7377], ["N", "2i", 0.0687, 0.1671, 0.0036], ["N", "2i", 0.0808, 0.1588, 0.4577], ["N", "2i", 0.0901, 0.9888, 0.7532], ["N", "2i", 0.1951, 0.8516, 0.4068], ["N", "2i", 0.2304, 0.8557, 0.0234], ["N", "2i", 0.3357, 0.0187, 0.2068], ["N", "2i", 0.3358, 0.3283, 0.8974], ["N", "2i", 0.3759, 0.2917, 0.5902], ["N", "2i", 0.4204, 0.5459, 0.7344], ["H", "2i", 0.0124, 0.6343, 0.4961], ["H", "2i", 0.0301, 0.2665, 0.6161], ["H", "2i", 0.0557, 0.6238, 0.0159], ["H", "2i", 0.0746, 0.1807, 0.3846], ["H", "2i", 0.1281, 0.685, 0.9021], ["H", "2i", 0.1297, 0.1602, 0.0705], ["H", "2i", 0.1358, 0.1688, 0.9316], ["H", "2i", 0.1745, 0.7241, 0.1432], ["H", "2i", 0.1762, 0.8659, 0.3125], ["H", "2i", 0.2069, 0.1244, 0.4748], ["H", "2i", 0.2448, 0.6809, 0.5135], ["H", "2i", 0.2524, 0.6443, 0.376], ["H", "2i", 0.2768, 0.8864, 0.0845], ["H", "2i", 0.2843, 0.8585, 0.4158], ["H", "2i", 0.3005, 0.8428, 0.9504], ["H", "2i", 0.3181, 0.6438, 0.0431]]}}, "values": {"formation_energy_eV_per_atom": -0.04, "energy_above_hull_meV_per_atom": 186, "cohesive_energy_eV_per_atom": 4.45, "band_gap_eV": 1.47, "gap_is_direct": false, "least_direct_gap_eV": 1.86, "density_g_per_cm3": 2.15, "volume_Å3_per_atom": 10.29, "magnetic_order": "ferromagnetic", "kind_of_order_is_decided_in_this_method": false, "net_moment_μB_per_formula_unit": 1.0, "covalent_groups_of_non_metals_per_formula_unit": {"C2H8N2": 2, "CN": 6}, "dimensions_of_bonding": 3, "is_polar": false, "nearest_neighbours_Å": {"N–H": 1.02, "C–H": 1.09, "C–N": 1.17, "Cu–C": 1.88, "Zn–N": 1.94, "Cu–N": 2.0}, "neighbours": {"Cu1": "6 N (2 at 2.00, 2 at 2.02 and 2 at 2.54 Å) [CuN₆ octahedron, uneven bonds, angles 85 to 95°]", "Cu2": "4 N (2 at 2.00 and 2 at 2.01 Å) [CuN₄ square, angles 85 to 95°]", "Cu3": "4 C at 1.90 to 2.11 Å and 1 Cu at 2.55 Å [CuC₄ tetrahedron, uneven bonds, angles 103 to 115°]", "Cu4": "4 C (3 at 1.88 to 1.99 and 1 at 2.33 Å) and 1 Cu at 2.55 Å [CuC₄, with angles of 96 to 129°]", "Zn": "4 N (2 at 1.94 and 2 at 1.96 Å) [ZnN₄ tetrahedron, angles 101 to 118°]", "C1, C2, C4 and C5": "2 H at 1.09 Å (108° apart), 1 N at 1.47 to 1.48 Å and 1 C at 1.51 Å (N–C–C 107 to 108°)", "C3, C6, C7 and C9": "1 N at 1.17 Å and 1 Cu at 1.88 to 1.91 Å (N–C–Cu 172 to 173°)", "C8": "1 N at 1.17 Å and 2 Cu at 1.99 and 2.11 Å", "C10": "1 N at 1.17 Å and 2 Cu at 1.93 and 2.33 Å", "N1, N8, N9 and N10": "1 C at 1.17 Å and 1 Zn at 1.94 to 1.96 Å (C–N–Zn 158 to 169°)", "N2, N3, N5 and N6": "2 H at 1.02 Å (105 to 107° apart), 1 C at 1.47 to 1.48 Å and 1 Cu at 2.00 to 2.02 Å (C–N–Cu 108 to 109°)", "N4": "1 C at 1.17 Å and 1 Cu at 2.54 Å (C–N–Cu 124°)", "N7": "1 C at 1.17 Å", "H1, H2, H3, H5, H8, H11, H12 and H16": "1 C at 1.09 Å", "H4 and H10": "1 N at 1.02 Å, facing 1 N at 2.87 to 2.97 Å (N–H···N 122 to 127°, beyond van der Waals contact)", "H6 and H14": "1 N at 1.02 Å, facing 1 N at 2.33 to 2.40 Å (N–H···N 149 to 151°)", "H7": "1 N at 1.02 Å, facing 1 N at 2.57 Å (N–H···N 126°)", "H9 and H13": "1 N at 1.02 Å, facing 1 N at 2.02 to 2.13 Å (N–H···N 136 to 162°)", "H15": "1 N at 1.02 Å"}, "lowest_mixture_of_other_formulas": [{"formula": "C3H6N6", "space_group": "P2_1/c", "share_of_atoms": 0.375, "formation_energy_eV_per_atom": -0.23}, {"formula": "NH3", "space_group": "P2_13", "share_of_atoms": 0.2, "formation_energy_eV_per_atom": -0.365, "structure_is_from": "the Materials Project"}, {"formula": "Zn(NH2)2", "space_group": "I4_1/acd", "share_of_atoms": 0.175, "formation_energy_eV_per_atom": -0.384, "structure_is_from": "the Materials Project"}, {"formula": "C", "share_of_atoms": 0.175}, {"formula": "Cu", "share_of_atoms": 0.075}], "energy_above_that_mixture_meV_per_atom": 186}, "measured": ["Measured at 293 K: a = 8.569 Å, b = 10.153 Å, c = 10.960 Å, α = 88.28°, β = 84.00° and γ = 68.05° (Chemical Communications, 2006; COD 7100653). The relaxed volume is 6.4% smaller. In the measured cell, the relaxed fractional coordinates put every atom but H within 0.18 Å of its measured place, and every H within 0.35 Å. A measured place of H is often rough, above all where it was found with X-rays, which hardly see H and put it too near the atom that it is bonded to. One C atom's nearest N in the measured crystal lies at 1.12 Å, and in the relaxed one those two lie 1.17 Å apart. Either the calculation or the measurement may be at fault, since published coordinates are often much less sure than the cell."], "notes_on_the_results": {"notes": ["DFT reaches this structure both by itself and after a learned potential has taken the relaxation's first steps. No distortion of lower symmetry was looked for, except any that an order of spins or orbitals brings, so the crystal may be unstable against one.", "Another state ties with parallel spins, which are shown by convention.", "The lowest orders that were compared lie within 1 meV per magnetic atom of each other, so in this method the crystal would order only below about 10 K, if at all, unless other pairs of spins couple more strongly.", "Its volume ends 6% smaller than in the measured structure from which it began.", "The formation energy is relative to fcc Cu, hcp Zn, graphite, N₂ molecules and H₂ molecules.", "The magnetic order is undecided, since the lowest states are too close to rank with confidence.", "The band gap runs from the top of the valence bands at the zone-boundary point k = (0, 0.5, 0.5) in the majority spin to the bottom of the conduction bands at the zone-boundary point k = (0.5, 0, 0) in the other. The least direct gap within one spin lies at a point near k = (0.25, 0.17, −0.15). Here k is in the reciprocal axes of the conventional cell."]}, "run_times": {"relaxation_and_ground_state": ["The learned potential PET-MAD, first guess at the structure, which DFT may not use (80 atoms): 37 s on 4 vCPUs (AMD EPYC).", "r²SCAN+rVV10 single point, 20 runs: from 12 s (80 atoms, 8 k-points, spin-polarised, light settings) to 48 s (160 atoms, 6 k-points, spin-polarised, light settings) on 16 vCPUs (AMD EPYC), summing to 8.3 min.", "r²SCAN+rVV10 relaxation, 7 runs (spin-polarised): from 39 s (80 atoms, 8 k-points, 8 steps) to 3.3 min (160 atoms, 32 k-points, 2 steps) on 16 vCPUs (AMD EPYC), summing to 12 min.", "r²SCAN+rVV10 single point with band energies, 3 runs (80 atoms, 64 k-points, spin-polarised): from 72 s (bands at 37 k-points) to 2.0 min (bands at 68 k-points) on 16 vCPUs (AMD EPYC), summing to 4.5 min.", "Together these used 6.6 vCPU-hours."]}}